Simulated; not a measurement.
{"formula": "ZrV8W3", "space_group": "P3m1", "property": "relaxed structure and formation energy", "method": {"name": "r²SCAN", "program": "dft", "known_error": "On alloys and other crystals with few anions or none in our tests, it missed measured formation enthalpies by 0.05 eV per atom and volumes by 1.5% on average. Its competing phases and elements may have used any of our builds. Put on one zero, their energies agreed within 0.13 meV per atom in nine of ten, but about one magnetic run in fifty ended in another state."}, "notes": ["A learned potential took the relaxation's first steps, and DFT finished it. No distortion of lower symmetry was looked for, except any that an order of spins or orbitals brings, so the crystal may be unstable against one.", "The values with spin–orbit coupling rest on a further run, with no atom moved. All the others leave it out.", "The hull is built from a list of measured and predicted phases of these elements, in the same method. Most of those were relaxed by a learned potential and then loosely by DFT, which in a few left the potential's cell as it was.", "In our tests the cohesive energies of 22 transition metals missed by 0.4 eV per atom on average, and a compound carries its elements' errors in proportion.", "The states at the Fermi level are averaged over about 0.1 eV.", "A label such as V1 counts that element's sites, in the structure's order.", "The formation energy is relative to ω-Zr (lower in r²SCAN than its usual form), bcc V and bcc W.", "Our list of phases has no other structure of this formula, so none was compared."], "values": {"formation_energy_eV_per_atom": -0.018, "energy_above_hull_meV_per_atom": 39, "cohesive_energy_eV_per_atom": 5.6, "band_gap_eV": 0.0, "states_at_fermi_level_per_eV_per_atom": 0.53, "unenhanced_sommerfeld_coefficient_mJ_per_K2_per_mol_of_atoms": 1.25, "density_g_per_cm3": 9.93, "volume_Å3_per_atom": 14.63, "magnetic_order": "none", "formation_energy_with_spin_orbit_eV_per_atom": -0.01, "band_gap_with_spin_orbit_eV": 0.0, "states_at_fermi_level_with_spin_orbit_per_eV_per_atom": 0.54, "dimensions_of_bonding": 3, "is_polar": true, "nearest_neighbours_Å": {"V–V": 2.44, "V–W": 2.81, "Zr–V": 2.93}, "neighbours": {"Zr": "12 V (3 at 2.93, 3 at 2.94 and 6 at 2.96 Å) and 4 W (3 at 3.07 and 1 at 3.10 Å)", "V1": "6 V (3 at 2.54 and 3 at 2.55 Å), 3 Zr at 2.93 Å and 3 W at 2.94 Å [icosahedron]", "V2": "6 V (3 at 2.44 and 3 at 2.46 Å) and 6 W at 2.93 Å [icosahedron]", "V3": "6 V at 2.44 to 2.54 Å, 5 W (1 at 2.81, 2 at 2.90 and 2 at 2.94 Å) and 1 Zr at 2.94 Å [icosahedron]", "V4": "6 V at 2.46 to 2.55 Å, 4 W (1 at 2.85, 2 at 2.92 and 1 at 2.98 Å) and 2 Zr at 2.96 Å [icosahedron]", "W1": "12 V (3 at 2.81, 6 at 2.92 and 3 at 2.93 Å), 3 W at 3.04 Å and 1 Zr at 3.10 Å", "W2": "12 V (9 at 2.94 and 3 at 2.98 Å), 1 W at 3.01 Å and 3 Zr at 3.07 Å", "W3": "12 V (3 at 2.85, 6 at 2.90 and 3 at 2.93 Å) and 4 W (1 at 3.01 and 3 at 3.04 Å)"}, "lowest_mixture_of_other_formulas": [{"formula": "V9W", "space_group": "P2_1/m", "share_of_atoms": 0.536, "formation_energy_eV_per_atom": -0.027, "structure_is_by_analogy": true}, {"formula": "Zr2VW3", "space_group": "R-3m", "share_of_atoms": 0.25, "formation_energy_eV_per_atom": -0.116, "structure_is_from": "our own calculations"}, {"formula": "V2W", "space_group": "P-3m1", "share_of_atoms": 0.214, "formation_energy_eV_per_atom": -0.06, "structure_is_from": "Alexandria"}], "energy_above_that_mixture_meV_per_atom": 39}, "structure": {"cell": {"a": 5.003, "c": 8.097}, "sites": [["Zr", "1a", 0, 0, 0], ["V", "1b", "1/3", "2/3", 0.0615], ["V", "1b", "1/3", "2/3", 0.56], ["V", "3d", 0.1646, 0.8354, 0.3181], ["V", "3d", 0.5024, 0.4976, 0.8044], ["W", "1a", 0, 0, 0.6174], ["W", "1c", "2/3", "1/3", 0.1283], ["W", "1c", "2/3", "1/3", 0.5001]], "relaxed_in": "r²SCAN", "before_relaxation": {"source": "a calculated one from the Alexandria database", "space_group": "P3m1", "cell": {"a": 5.036, "c": 8.109}, "sites": [["Zr", "1a", 0, 0, 0], ["V", "1b", "1/3", "2/3", 0.0618], ["V", "1b", "1/3", "2/3", 0.5602], ["V", "3d", 0.1643, 0.8357, 0.3177], ["V", "3d", 0.5029, 0.4971, 0.8051], ["W", "1a", 0, 0, 0.6172], ["W", "1c", "2/3", "1/3", 0.1282], ["W", "1c", "2/3", "1/3", 0.5001]]}}, "notes_on_the_results": {"notes": ["No lower state came from starting with parallel or opposed spins."]}, "run_times": {"relaxation_and_ground_state": ["The learned potential PET-OMat, first guess at the structure, which DFT may not use (12 atoms): 11 s on 4 vCPUs (AMD EPYC).", "r²SCAN single point, 11 runs (12 atoms): from 14 s (240 k-points, light settings) to 33 s (600 k-points) on 4 vCPUs (AMD EPYC), summing to 4.8 min.", "r²SCAN single point, 5 runs (spin-polarised, light settings): from 20 s (12 atoms, 240 k-points) to 50 s (24 atoms, 144 k-points) on 16 vCPUs (AMD EPYC), summing to 2.9 min.", "r²SCAN relaxation (12 atoms, 288 k-points, 5 steps): 15 s on 16 vCPUs (AMD EPYC).", "r²SCAN single point with band energies (12 atoms, 288 k-points, bands at 173 k-points): 19 s on 16 vCPUs (AMD EPYC).", "r²SCAN single point with density of states (12 atoms, 144 k-points, 1,152-point k-mesh for the density of states): 13 s on 16 vCPUs (AMD EPYC).", "r²SCAN+SOC single point with density of states (12 atoms, 144 k-points, 1,152-point k-mesh for the density of states): 47 s on 16 vCPUs (AMD EPYC).", "Together these used 91 vCPU-minutes."]}}